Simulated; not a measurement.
{"formula": "Ba2YbSbO6", "space_group": "Fm-3m", "property": "lattice thermal conductivity", "of": {"temperature_K": 300}, "method": {"name": "the phonons' Boltzmann equation with three-phonon, four-phonon and isotope scattering but none by spins, and wave-like tunnelling between branches, on forces from r²SCAN", "program": "The DFT code, phono3py 4.13 and FourPhonon 1.3, with our own scripts for the force constants", "known_error": "In our test of r²SCAN near 300 K on 44 crystals that are bonded in three dimensions, it lay typically 13% above single crystals' measured values and 50% above polycrystals', and one in ten was off by a factor of 2. None of those was a metal or a magnet, or held hydrogen."}, "notes": ["The conductivity is a mean over directions, for the perfect lattice as it is at 0 K, whether or not that survives to this temperature.", "The force constants were fitted to the forces in 52 randomly displaced supercells, with Born charges found by perturbation theory with PBEsol+U, on the crystal as relaxed in that, with a U of 5.4 eV on Yb.", "The forces are those of the ferromagnetic state that was calculated, at 0 K. Heat that the spins carry is left out, and so is their scattering of phonons. That scattering would lower the lattice's part, above all where the spins are disordered. In our test at 300 K, MnF₂, MnO and MnTe, and NiO and Fe₂O₃ with a U, came out at 0.7 to 1.4 times their measured conductivities, but Cr₂O₃ at 3.4 times.", "The strongest bonds set the cubic forces' share, which says little of a loosely held atom.", "The carriers' medians are weighted by the heat that each mode carries, and that of the free path needn't be the product of the other two. These medians follow whichever modes still carry the heat, so more scattering can raise them.", "Branches are counted from the lowest at each wavevector.", "The phonons' mesh has 729 wavevectors, and a listed mode's share of the heat is that of all its equivalent wavevectors together. The modes nearest Γ also stand for the longer waves that the mesh misses, so their shares, and those of the lowest frequencies, depend on the mesh. The four-phonon rates are sampled at random, so the lifetime and share of a mode that is scattered mostly that way can be far off.", "Tunnelling between branches is in the conductivity, and is left out of the shares of the heat and of the medians.", "The heat capacity and the diffusivity too are the vibrations' alone.", "Wavevectors q are in the reciprocal axes of the conventional cell.", "The values leave out spin–orbit coupling.", "The remaining notes are on the crystal's structure and ground state.", "r²SCAN binds trivalent Yb too weakly, by about 0.6 eV for each Yb atom beyond its usual error, and divalent YbCl₂ by 0.4, in our tests against measurement. It also puts Yb's filled 4f levels too high, which narrows the gap of a compound of divalent Yb or closes it.", "Beside the open 4f shell of trivalent Ce, Eu or Yb, the gap in r²SCAN usually opens at the 4f levels, and was 4 to 8 times too narrow in our tests on five oxides.", "With spin–orbit coupling a gap in r²SCAN is usually too narrow, so it needn't be nearer the real one than the gap without.", "r²SCAN can choose the wrong magnetic order, or give one to a crystal that really has none."], "caution": "The crystal's structure or ground state is in some doubt; see the notes after the results.", "structure": {"cell": {"a": 8.38}, "sites": [["Ba", "8c", 0.25, 0.25, 0.25], ["Yb", "4a", 0, 0, 0], ["Sb", "4b", 0.5, 0.5, 0.5], ["O", "24e", 0.2622, 0, 0]], "relaxed_in": "r²SCAN", "starting_structure": "a measured one from the Crystallography Open Database"}, "values": {"conductivity_W_per_m_K": 5.7, "isotopically_pure_conductivity_W_per_m_K": 5.7, "conductivity_in_100_nm_grains_W_per_m_K": 4.2, "frequency_below_which_heat_is_carried_in_100_nm_grains_cm-1": {"50%": 110, "90%": 195}, "percent_of_heat_by_the_lowest_three_branches_in_100_nm_grains": 44, "lattice_thermal_diffusivity_mm2_per_s": 2.4, "isochoric_heat_capacity_MJ_per_m3_K": 2.32, "heat_carriers": {"median_free_path_nm": 16, "median_speed_km_per_s": 2.8, "median_lifetime_ps": 7.5, "percent_of_heat_capacity_that_carries_half_the_heat": 1.8}, "frequency_below_which_heat_is_carried_cm-1": {"50%": 80, "90%": 167}, "percent_of_heat_by_frequency_cm-1": {"0 to 50": 30, "50 to 100": 29, "100 to 150": 27, "150 to 200": 7, "200 to 250": 2, "250 to 300": 1, "over 300": 4}, "percent_of_heat_by_branch": {"1": 16, "2": 16, "3": 25, "4": 1, "5": 1, "6": 1, "7 to 30": 40}, "modes_that_carry_the_most_heat": [{"branch": 3, "at": "q = (1/9, 1/9, 1/9)", "equivalent_wavevectors": 8, "frequency_cm-1": 44, "speed_km_per_s": 5.5, "lifetime_ps": 30, "percent_of_heat": 9.5}, {"branch": 3, "at": "q = (2/9, 0, 0)", "equivalent_wavevectors": 6, "frequency_cm-1": 53, "speed_km_per_s": 5.6, "lifetime_ps": 24, "percent_of_heat": 5.4}, {"branch": 3, "at": "q = (1/3, 1/9, 1/9)", "equivalent_wavevectors": 24, "frequency_cm-1": 81, "speed_km_per_s": 4.5, "lifetime_ps": 9.9, "percent_of_heat": 4.5}, {"branch": 1, "at": "q = (1/9, 1/9, 1/9)", "equivalent_wavevectors": 8, "frequency_cm-1": 26, "speed_km_per_s": 3.3, "lifetime_ps": 30, "percent_of_heat": 3.5}, {"branch": 2, "at": "q = (1/9, 1/9, 1/9)", "equivalent_wavevectors": 8, "frequency_cm-1": 26, "speed_km_per_s": 3.3, "lifetime_ps": 30, "percent_of_heat": 3.5}, {"branch": 3, "at": "q = (2/9, 2/9, 0)", "equivalent_wavevectors": 12, "frequency_cm-1": 70, "speed_km_per_s": 5.0, "lifetime_ps": 12, "percent_of_heat": 3.5}, {"branch": 2, "at": "q = (1/3, 1/9, 1/9)", "equivalent_wavevectors": 24, "frequency_cm-1": 47, "speed_km_per_s": 2.8, "lifetime_ps": 14, "percent_of_heat": 2.5}, {"branch": 1, "at": "q = (1/3, 1/9, 1/9)", "equivalent_wavevectors": 24, "frequency_cm-1": 46, "speed_km_per_s": 2.8, "lifetime_ps": 13, "percent_of_heat": 2.3}], "heat_capacity_weighted_anharmonic_linewidth_percent_of_frequency": 1.9, "cubic_forces_at_classical_thermal_displacements_percent_of_harmonic": 14, "four_phonon_percent_of_heat_carrying_phonons_scattering": 18, "tunnelling_percent_of_conductivity": 5}, "ground_state": {"method": "r²SCAN", "program": "dft", "energy_above_hull_meV_per_atom": 0, "magnetic_order": "ferromagnetic", "kind_of_order_is_decided_in_this_method": false}, "notes_on_the_results": {"notes": ["The conductivity would be 27% higher without four-phonon scattering, and 1% lower in the relaxation-time approximation.", "Our own correction for the longest sound waves, which phono3py's mesh samples poorly, gives 12% of the conductivity.", "The grains' walls are taken to scatter every phonon. The conductivity in grains includes 0.26 W/(m K) of tunnelling, which was calculated again with the walls' scattering added to the modes' widths.", "Tunnelling isn't calculated again for the mean values without four-phonon scattering and with one isotope of each element, but is held at 0.26 W/(m K).", "By the fitted force constants, the lowest optical mode at Γ is 62 cm⁻¹, with 100% of its kinetic energy on O; and the lowest mode of the waves that double the cell, at L, is 82 cm⁻¹, moving the atoms mostly across the wavevector, with 79% of its kinetic energy on Ba and 19% on Yb. A mode can be low because its atoms are heavy, so these shares needn't show which atom is held most loosely.", "In its harmonic spectrum, by frozen waves, a mode at Γ or on the zone's boundary is too soft, beside the calculation's noise, to be sure of its frequency or that it's real. Harmonic force constants are symmetric, but those from this crystal's frozen waves depart from that by up to 1.9 eV/Å², where under 0.01 is usual. So the waves' forces are unsound, perhaps because the electrons didn't keep one state as the atoms moved, and they don't show whether the crystal would distort. The same may have spoilt the numbers here.", "The remaining notes are on the crystal's structure and ground state.", "The magnetic order is undecided, since the lowest states are too close to rank with confidence."]}, "run_times": {"this_property": ["Drawing of randomly displaced supercells: 1 s on 4 vCPUs (AMD EPYC).", "r²SCAN single point, 56 runs (spin-polarised): from 18 s (30 atoms, 12 k-points) to 81 s (50 atoms, 16 k-points) on 16 vCPUs (AMD EPYC), summing to 33 min.", "PBEsol+U single point, 8 runs (10 atoms, spin-polarised): from 7 s (50 k-points, light settings) to 90 s (4×4×4 k-mesh) on 4 vCPUs (AMD EPYC), summing to 4.4 min.", "PBEsol+U search for the lowest filling of the orbitals, 2 runs (10 atoms, 16 k-points, spin-polarised, light settings): 6 to 75 s each on 4 vCPUs (AMD EPYC).", "PBEsol+U relaxation (10 atoms, 4×4×4 k-mesh, spin-polarised, 8 steps): 1.9 min on 4 vCPUs (AMD EPYC).", "PBEsol+U relaxation (10 atoms, 7×7×7 k-mesh, spin-polarised, 2 steps): 37 s on 16 vCPUs (AMD EPYC).", "PBEsol+U single point with band energies, 3 runs (10 atoms, 7×7×7 k-mesh, spin-polarised): from 30 s (bands at 11 k-points) to 38 s (bands at 61 k-points) on 4 vCPUs (AMD EPYC), summing to 1.7 min.", "PBEsol+U DFPT permittivity and Born charges with their ground state (10 atoms, 5×5×5 k-mesh, 6×6×6 k-mesh for the field's response in a reduced basis, 10×10×10 k-mesh for the sum of the electric susceptibility, spin-polarised): 70 s on 16 vCPUs (AMD EPYC).", "phono3py and FourPhonon, phonon Boltzmann transport with three-phonon scattering and randomly sampled four-phonon processes, after a fit of force constants to given forces (10 atoms, 729 three-phonon q-points): 41 s on 16 vCPUs (Intel Xeon).", "Together these used 10 vCPU-hours."]}}